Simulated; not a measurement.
{"material": "amorphous SiO₂/largely crystalline HfO₂ with an oxide layer of Ga, at 3.6×10¹⁴ cations/cm²", "family": "thinner and thicker dipole layers between amorphous silica and largely crystalline hafnia", "design": {"dopant": "Ga", "codopant": null, "share": 50, "cations": 4}, "added_cations_1e14_per_cm2": {"Ga": 3.63}, "method": "Learned potentials made this structure. NEP89 quenched the two films, and PET-MAD relaxed them, and then, with every mass set to 25 u, melted the middle of the stack at 5000 K, held it at 3200 K for 4.5 ps, cooled it to 1400 K in 9 ps and then to 100 K, and relaxed it. r²SCAN at 500 eV (PAW, Γ point, dipole correction) then relaxed it for up to 12 steps, towards 0.12 eV/Å. Atoms tagged 0 stayed where the potentials put them, and those tagged 2 moved as one body. The undoped stacks' and crystalline oxides' values were calculated beforehand in the DFT code, with the same PAW files. A threshold shift is the vacuum step of a blank, which is the same stack with a layer of HfO₂, less this stack's. The blank's layer has as many cations as this one. What HSE06 adds to the blank is taken from a blank with eight. No cell was tested for whether bonds still join the silica to the hafnia.", "check_against_measurements": "At this dose the method failed its check. With La, Al and Y, mean shifts from the blank were 0.165 V off, where predicting no shift gives 0.166, though the three came out in the measured order. From the stack with no layer, which wasn't the check's zero, they were 0.05 V off. The measured values were interpolated or scaled from other doses, and the other elements and quantities are unchecked at this one. No measured shift was compared for Ga.", "limits": "There is no silicon channel, gate metal or fixed charge, and the layer was put at the interface by hand. The potentials have no explicit long-range electrostatics. PET-MAD's energies favour large dipoles more than r²SCAN's do, so it probably exaggerates differences between layers. The slab's free faces can set its gap. The melt's height is fixed by an assumed volume for each oxide, which the added thickness mostly repeats.", "note": "This is one small glass. Its step scatters from glass to glass by 0.6 to 1.2 V, depending on the layer, so only the mean of many is a prediction. A state's shares are as the DFT code divides it among the atoms, and another division would give other shares.", "zero_of_the_shifts": "The blank only adds HfO₂ to HfO₂, which should shift nothing, yet its vacuum step lies 0.21 ± 0.05 V from that of the stack with no layer, for an unknown cause. So the zero of these shifts is unsure by about that much, and those from the blank were mostly more negative than the measured ones.", "threshold_shift_of_all_cells_V": {"mean": 0.1, "standard_error": 0.074, "cells": 126, "mean_from_the_stack_with_no_layer": 0.311}, "r2SCAN": {"vacuum_step_hafnia_less_silica_eV": -1.932, "slab_gap_eV": 3.955, "highest_filled_state_shares": {"O": 0.94, "Si": 0.0, "Hf": 0.05, "Ga": 0.0}, "lowest_empty_state_shares": {"O": 0.42, "Si": 0.01, "Hf": 0.58, "Ga": 0.0}, "threshold_shift_V": 0.272, "largest_force_left_eV_per_angstrom": 0.095, "dopants": {"Ga": {"effective_coordination_number": 3.94, "oxygen_bond_angstrom": 1.845, "share_of_its_oxygens_on_Si": 0.59, "share_of_its_oxygens_on_Hf": 0.59}}, "Si_O_Si_bridges": 40, "oxygens_on_one_Si": 16, "O_O_bonds": 0}, "structure_from_the_learned_potentials": {"cell_angstrom": [10.5, 10.5, 28.0], "elements": "O Si O O O O Si O O O Si O O O Si O O Si O Si O Si O O O Si O Si Si O Si Si O O O O Si O O O O O Si O O O O O Si Si Si Si O O O O O O O O Si O O Si Si Si O O Si O Si O O Hf O Hf Hf Hf Hf O Hf O Hf Hf O O Hf O Hf O Hf O Hf O O Hf O O O Hf O Hf O O O O O O O O O O Hf O O O O O O O O O O O Hf Hf Hf O Hf O O Hf O O O O Hf O Hf O Hf O O O Ga O Ga O Ga Ga O O O O", "tags": "0101000010011010010001010111010000100011110111101101010110111110100100111122112212211212121122221111122122211221212221111222122111121211122221211111111111", "positions_angstrom": [[2.121, 7.28, 5.387], [6.293, 8.428, 10.089], [10.264, 1.556, 8.122], [5.079, 4.992, 11.471], [2.691, 8.242, 7.876], [8.355, 8.876, 6.941], [4.831, 10.38, 6.27], [0.05, 10.174, 6.161], [6.194, 9.752, 12.876], [6.27, 8.581, 8.509], [0.687, 0.964, 6.898], [2.376, 8.955, 11.53], [1.544, 2.473, 9.866], [10.127, 7.461, 5.758], [1.319, 7.732, 11.471], [0.096, 8.623, 8.174], [5.405, 4.219, 6.536], [6.04, 5.403, 10.234], [1.073, 3.748, 7.726], [0.381, 2.865, 8.881], [3.674, 9.359, 5.692], [8.832, 4.216, 10.836], [3.021, 3.514, 5.863], [7.488, 9.292, 10.731], [0.8, 4.905, 5.403], [0.42, 6.372, 15.432], [4.433, 5.5, 16.184], [4.886, 10.075, 13.715], [0.868, 6.426, 5.97], [9.268, 5.508, 11.679], [1.425, 3.586, 6.151], [3.498, 0.993, 8.493], [4.831, 1.484, 5.796], [4.603, 10.494, 7.863], [5.591, 0.491, 14.897], [6.742, 6.724, 6.779], [9.913, 8.779, 6.711], [4.023, 2.496, 8.095], [3.294, 0.551, 10.098], [0.81, 1.311, 12.315], [7.446, 1.134, 16.635], [3.29, 4.779, 13.478], [6.857, 8.356, 7.023], [1.035, 3.867, 12.385], [0.858, 4.999, 14.641], [7.31, 4.384, 10.274], [6.547, 6.905, 10.538], [1.055, 6.288, 7.589], [1.728, 5.065, 13.221], [4.438, 3.959, 12.549], [1.317, 7.613, 8.479], [7.666, 9.39, 12.348], [0.813, 2.128, 5.748], [10.34, 8.213, 11.757], [2.126, 0.716, 7.64], [3.937, 0.228, 12.524], [9.077, 2.961, 11.886], [6.137, 9.443, 6.027], [9.743, 3.812, 9.558], [1.49, 7.124, 9.987], [3.667, 9.829, 11.184], [2.569, 2.482, 15.007], [9.802, 7.136, 14.525], [5.452, 5.758, 7.15], [6.907, 10.472, 15.708], [3.242, 7.932, 6.358], [4.287, 6.706, 6.543], [4.834, 8.93, 10.605], [4.372, 2.923, 6.552], [5.309, 5.519, 8.756], [10.451, 2.666, 12.664], [7.828, 7.939, 13.067], [2.272, 4.237, 16.939], [4.282, 3.505, 15.526], [2.631, 3.446, 20.592], [4.381, 4.86, 21.078], [3.035, 6.1, 17.477], [7.879, 3.003, 17.233], [4.381, 10.107, 21.092], [6.136, 5.972, 20.798], [6.168, 8.847, 18.511], [9.63, 3.442, 20.596], [0.881, 4.858, 21.078], [8.279, 7.791, 15.993], [9.986, 6.243, 16.774], [2.631, 0.72, 20.796], [10.149, 6.98, 18.634], [4.38, 8.733, 22.563], [10.052, 0.175, 14.189], [7.877, 3.485, 22.551], [0.897, 2.64, 15.989], [7.818, 9.962, 18.956], [9.632, 2.191, 22.18], [2.63, 8.694, 20.608], [4.378, 3.488, 22.549], [0.882, 10.106, 21.092], [6.507, 9.091, 16.498], [7.358, 7.227, 18.113], [3.745, 2.833, 11.677], [9.687, 0.104, 18.059], [4.343, 7.573, 18.035], [7.883, 4.858, 21.082], [0.881, 6.292, 22.609], [9.56, 8.606, 17.454], [4.382, 1.049, 22.608], [6.128, 3.448, 20.594], [6.129, 8.695, 20.608], [0.545, 5.003, 18.999], [4.08, 4.874, 18.827], [0.882, 1.048, 22.61], [0.884, 3.486, 22.549], [7.633, 4.558, 18.553], [2.632, 7.439, 22.187], [9.709, 3.619, 16.752], [7.887, 6.292, 22.612], [9.631, 0.715, 20.8], [6.133, 0.72, 20.798], [1.553, 7.37, 18.423], [1.869, 7.073, 15.753], [7.16, 6.25, 15.734], [1.172, 2.263, 18.131], [9.632, 5.97, 20.794], [9.629, 8.691, 20.607], [4.381, 6.293, 22.607], [3.007, 3.102, 18.465], [7.88, 10.105, 21.094], [6.132, 2.196, 22.179], [0.895, 10.063, 18.982], [2.722, 9.153, 18.436], [8.96, 1.936, 18.6], [0.971, 9.423, 14.198], [2.632, 2.196, 22.178], [4.47, 10.014, 18.981], [2.63, 5.972, 20.793], [8.791, 10.482, 12.679], [10.161, 2.33, 14.245], [6.234, 5.606, 17.317], [7.882, 1.047, 22.613], [9.633, 7.438, 22.187], [0.882, 8.733, 22.563], [6.133, 7.441, 22.189], [4.224, 2.341, 17.248], [7.877, 8.732, 22.565], [10.414, 0.774, 16.253], [10.214, 3.349, 18.684], [2.585, 9.725, 16.652], [2.416, 8.857, 15.092], [4.047, 8.851, 14.311], [9.284, 7.021, 12.618], [2.289, 1.912, 11.369], [6.26, 3.77, 16.393], [5.3, 3.399, 13.786], [8.318, 9.786, 15.106], [1.626, 6.528, 12.557]]}, "structure_after_r2SCAN": {"cell_angstrom": [10.5, 10.5, 28.0], "elements": "O Si O O O O Si O O O Si O O O Si O O Si O Si O Si O O O Si O Si Si O Si Si O O O O Si O O O O O Si O O O O O Si Si Si Si O O O O O O O O Si O O Si Si Si O O Si O Si O O Hf O Hf Hf Hf Hf O Hf O Hf Hf O O Hf O Hf O Hf O Hf O O Hf O O O Hf O Hf O O O O O O O O O O Hf O O O O O O O O O O O Hf Hf Hf O Hf O O Hf O O O O Hf O Hf O Hf O O O Ga O Ga O Ga Ga O O O O", "tags": "0101000010011010010001010111010000100011110111101101010110111110100100111122112212211212121122221111122122211221212221111222122111121211122221211111111111", "positions_angstrom": [[2.121, 7.28, 5.387], [6.344, 8.489, 10.094], [10.264, 1.556, 8.122], [5.096, 5.08, 11.458], [2.691, 8.242, 7.876], [8.355, 8.876, 6.941], [4.831, 10.38, 6.27], [0.05, 10.174, 6.161], [6.308, 10.041, 12.819], [6.27, 8.581, 8.509], [0.687, 0.964, 6.898], [2.412, 9.063, 11.497], [1.515, 2.488, 9.908], [10.127, 7.461, 5.758], [1.337, 7.861, 11.445], [0.096, 8.623, 8.174], [5.405, 4.219, 6.536], [6.061, 5.467, 10.22], [1.073, 3.748, 7.726], [0.381, 2.865, 8.881], [3.674, 9.359, 5.692], [8.862, 4.344, 10.787], [3.021, 3.514, 5.863], [7.546, 9.376, 10.695], [0.8, 4.905, 5.403], [0.497, 6.663, 15.403], [4.543, 5.916, 16.174], [5.002, 10.282, 13.691], [0.868, 6.426, 5.97], [9.283, 5.689, 11.562], [1.425, 3.586, 6.151], [3.498, 0.993, 8.493], [4.831, 1.484, 5.796], [4.603, 10.494, 7.863], [5.668, 0.748, 14.851], [6.742, 6.724, 6.779], [9.913, 8.779, 6.711], [4.023, 2.496, 8.095], [3.339, 0.626, 10.106], [0.866, 1.532, 12.405], [7.542, 1.535, 16.542], [3.344, 4.998, 13.485], [6.857, 8.356, 7.023], [1.074, 4.112, 12.384], [0.927, 5.235, 14.68], [7.328, 4.451, 10.252], [6.581, 6.962, 10.534], [1.055, 6.288, 7.589], [1.781, 5.276, 13.245], [4.466, 4.109, 12.588], [1.317, 7.613, 8.479], [7.758, 9.583, 12.304], [0.813, 2.128, 5.748], [10.362, 8.356, 11.7], [2.126, 0.716, 7.64], [3.972, 0.343, 12.51], [9.129, 3.146, 11.891], [6.137, 9.443, 6.027], [9.747, 3.849, 9.524], [1.514, 7.172, 9.998], [3.724, 9.909, 11.191], [2.64, 2.82, 15.052], [9.87, 7.362, 14.465], [5.452, 5.758, 7.15], [7.018, 10.824, 15.664], [3.242, 7.932, 6.358], [4.287, 6.706, 6.543], [4.901, 9.006, 10.648], [4.372, 2.923, 6.552], [5.309, 5.519, 8.756], [10.507, 2.916, 12.669], [7.876, 8.15, 13.068], [2.418, 4.634, 16.925], [4.346, 3.89, 15.578], [2.775, 3.88, 20.577], [4.526, 5.294, 21.063], [3.153, 6.499, 17.465], [7.948, 3.382, 17.248], [4.525, 10.542, 21.076], [6.28, 6.406, 20.783], [6.306, 9.252, 18.506], [9.774, 3.877, 20.581], [1.025, 5.292, 21.063], [8.404, 8.153, 15.98], [10.095, 6.641, 16.772], [2.775, 1.154, 20.78], [10.275, 7.395, 18.619], [4.524, 9.168, 22.548], [10.174, 0.454, 14.128], [8.021, 3.919, 22.536], [0.947, 2.998, 15.96], [7.943, 10.385, 18.941], [9.776, 2.626, 22.165], [2.774, 9.128, 20.593], [4.522, 3.922, 22.534], [1.026, 10.54, 21.076], [6.648, 9.464, 16.502], [7.489, 7.618, 18.149], [3.757, 2.942, 11.786], [9.825, 0.502, 18.032], [4.49, 7.945, 18.055], [8.027, 5.292, 21.066], [1.025, 6.726, 22.594], [9.68, 9.006, 17.444], [4.526, 1.483, 22.593], [6.272, 3.882, 20.579], [6.273, 9.13, 20.593], [0.68, 5.413, 18.976], [4.205, 5.272, 18.821], [1.026, 1.482, 22.595], [1.028, 3.921, 22.534], [7.78, 4.962, 18.576], [2.776, 7.873, 22.172], [9.77, 4.01, 16.741], [8.031, 6.726, 22.597], [9.775, 1.149, 20.785], [6.277, 1.155, 20.783], [1.671, 7.79, 18.406], [1.953, 7.353, 15.709], [7.247, 6.643, 15.774], [1.248, 2.682, 18.116], [9.777, 6.404, 20.779], [9.774, 9.126, 20.592], [4.525, 6.727, 22.592], [3.088, 3.509, 18.47], [8.024, 10.54, 21.078], [6.276, 2.63, 22.164], [1.048, 10.493, 18.957], [2.858, 9.554, 18.415], [9.064, 2.325, 18.588], [1.061, 9.672, 14.202], [2.776, 2.631, 22.162], [4.605, 10.422, 18.969], [2.774, 6.406, 20.778], [8.924, 10.641, 12.617], [10.202, 2.635, 14.248], [6.324, 6.02, 17.364], [8.026, 1.481, 22.598], [9.777, 7.872, 22.172], [1.026, 9.168, 22.548], [6.277, 7.875, 22.174], [4.315, 2.719, 17.289], [8.021, 9.166, 22.55], [10.532, 1.106, 16.221], [10.29, 3.779, 18.657], [2.743, 9.998, 16.599], [2.539, 9.112, 15.05], [4.196, 9.044, 14.314], [9.287, 7.177, 12.564], [2.352, 1.992, 11.378], [6.318, 4.177, 16.465], [5.351, 3.642, 13.848], [8.419, 10.123, 15.066], [1.66, 6.73, 12.591]]}, "run_times": ["melt and quench of 2 cells with the learned potential PET-MAD, 64 runs (154 atoms): 1,950 to 4,652 s each on 4 vCPUs (AMD EPYC, Intel Xeon).", "r²SCAN relaxation, 128 runs (154 atoms): 86 to 663 s each on 16 vCPUs (AMD EPYC, Intel Xeon).", "HSE06 single point, 4 runs (154 atoms): 330 to 685 s each on 16 vCPUs (AMD EPYC, Intel Xeon)."]}